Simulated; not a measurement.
{"formula": "BaSrRu2O8", "space_group": "R-3", "property": "Mössbauer parameters", "of": {"nucleus": "99Ru"}, "method": {"name": "r²SCAN", "program": "dft", "known_error": "In our tests its isomer shifts missed 11 measured ones by 0.06 mm/s on average, of a range of 1.9."}, "notes": ["The parameters are for atoms at rest. Velocities are for the γ ray of 89.4 keV. The coupling is eQVzz, for the excited level's tabulated quadrupole moment Q of +231 mb (Stone, IAEA, INDC(NDS)-0833, 2021).", "The hyperfine field rests on the calculated magnetic order, leaves out its orbital and dipolar parts, which can be as large, and isn't given as a value. In our tests on two oxides, with parallel spins, it was 0.9 and 2.9 times the measured one.", "The isomer shift is against Ru metal, from the density at the nucleus by a straight line that is fitted to the measured shifts of 11 sites. Four of those are complex ions, which we calculated in salts of our own choice. We haven't compared this nucleus's calculated couplings with measured ones.", "The gradients are those of the magnetic state, whose order, uneven filling of the orbitals or slight distortion can give a site a gradient or an asymmetry that the structure's symmetry forbids.", "The gradient at Ru depends on how its open d shell is filled, which spin–orbit coupling, left out here, can change. In our tests on four salts of Fe with nearly degenerate d orbitals, the splittings were mostly 1.6 to 3 times too large.", "The remaining notes are on the crystal's structure and ground state.", "r²SCAN can choose the wrong magnetic order, or give one to a crystal that really has none."], "caution": "The crystal's structure or ground state is in some doubt; see the notes after the results.", "structure": {"cell": {"a": 5.5, "c": 22.365}, "sites": [["Ba", "3a", 0, 0, 0], ["Sr", "3b", 0, 0, 0.5], ["Ru", "6c", 0, 0, 0.2523], ["O", "6c", 0, 0, 0.3314], ["O", "18f", 0.0036, 0.3801, 0.4354]], "relaxed_in": "r²SCAN", "starting_structure": "a calculated one from the Alexandria database"}, "values": {"sites": {"Ru": {"isomer_shift_mm_per_s": 0.46, "quadrupole_coupling_mm_per_s": 0.12, "Vzz_1e21_V_per_m2": 1.55, "asymmetry": 0, "Vzz_axis": "along c (towards a neighbouring O)", "contact_hyperfine_field_T": null}}}, "ground_state": {"method": "r²SCAN", "program": "dft", "energy_above_hull_meV_per_atom": 78, "magnetic_order": "antiferromagnetic"}, "notes_on_the_results": {"notes": ["At Ru the calculation gives a contact hyperfine field of size 30.4 T.", "By Löwdin's projections, Ru's d orbitals hold 6.00 electrons, and dxy + dx²−y² − (dxz + dyz)/2 − dz² is −0.12, with z along the axis of Vzz. These counts move charge from anions to cations, so they compare only between sites with like neighbours, and to about 0.03 electron. A positive imbalance makes Vzz more positive, but uneven p orbitals, which aren't counted, often outweigh it.", "The remaining notes are on the crystal's structure and ground state.", "Without a U, the gap in r²SCAN of a compound with moments on an open d shell can be several times too narrow.", "The ground state leaves out spin–orbit coupling, which is strong on Ru, and can change or remove the moments, and with them the order and any gap."]}, "run_times": {"this_property": ["r²SCAN single point with electric field gradients (24 atoms, 98 k-points, spin-polarised): 21 s on 16 vCPUs (AMD EPYC).", "r²SCAN single point (24 atoms, 98 k-points, spin-polarised): 26 s on 16 vCPUs (AMD EPYC).", "Together these used 13 vCPU-minutes."]}}